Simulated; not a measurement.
{"formula": "ScCu2Al", "space_group": "Fm-3m", "property": "orbital make-up of the electronic states", "method": {"name": "r²SCAN, with Löwdin's projections of the states", "program": "our DFT code", "known_error": "In our tests on 61 crystals, our DFT code and VASP agreed within 0.05 eV on a centre and 1 point on a share nine times in ten, but another choice of orbitals often changes a share by 10 to 60% of itself, and typically moves a centre by 0.1 eV, or by 0.3 for an early metal's d and 0.7 for a metal's p."}, "notes": ["Our DFT code projects the states on free atoms' orbitals, made orthogonal by Löwdin's method, and our own script averages over energy, so counts and shares are approximate.", "A shell's centre is the mean energy of the middle 80% of its filled states, over all its element's atoms, and its marks are the means around their 10% and 90% points. Its count includes its share of the bonds, so a formally empty shell has one too.", "Energies are from the Fermi level, and states are counted down to −12 eV, or −17 for Sc 3d and Al 3p. A shell may have gaps between its marks, so its centre is a mean and needn't be a level. Weight in a distant band can pull a mark far out, and the centre too.", "Densities of states are of both spins, and are converged to about 5%, except beside narrow peaks and in dips. Those at the Fermi level are averaged over about 0.1 eV, so beside a steep edge they take in its tail.", "The rest of the states lies in shells that aren't named, such as most elements' outer s, or in no orbital, as between the atoms. Most metals' empty p shells aren't projected on, so their neighbours' counts and shares take in part of that weight.", "The d shell of Sc is wide enough to take in part of the neighbours' states, so its weight in the filled states and at the Fermi level can be too high."], "structure": {"cell": {"a": 6.159}, "sites": [["Sc", "4a", 0, 0, 0], ["Cu", "8c", 0.25, 0.25, 0.25], ["Al", "4b", 0.5, 0.5, 0.5]], "relaxed_in": "r²SCAN", "starting_structure": "a calculated one from the Materials Project"}, "values": {"filled_shells": {"Sc 3d": {"electrons_per_atom": 2.1, "centre_eV": -2.19, "lower_mark_eV": -5.2, "upper_mark_eV": -0.3}, "Cu 3d": {"electrons_per_atom": 9.7, "centre_eV": -3.41, "lower_mark_eV": -4.2, "upper_mark_eV": -2.6}, "Al 3p": {"electrons_per_atom": 2.9, "centre_eV": -2.9, "lower_mark_eV": -5.7, "upper_mark_eV": -0.5}}, "states_at_the_fermi_level_per_eV_per_atom": 0.37, "mean_states_per_eV_per_atom_in_ranges_from_the_fermi_level": {"−1.5 to 0 eV": 0.5, "−0.3 to 0 eV": 0.47, "0 to 0.3 eV": 0.28, "0 to 1.5 eV": 0.29}, "shares_at_the_fermi_level_percent": {"Sc 3d": 48, "Al 3p": 23, "Cu 3d": 14, "the rest": 15}, "states_at_the_fermi_level_per_eV_per_atom_of_its_element": {"Sc 3d": 0.69, "Cu 3d": 0.11, "Al 3p": 0.33}}, "ground_state": {"method": "r²SCAN", "program": "our DFT code", "energy_above_hull_meV_per_atom": 0, "magnetic_order": "none"}, "notes_on_the_results": {"notes": ["Within 1.5 eV of the Fermi level the density of states, per eV and atom and averaged over about 0.1 eV, is highest (0.52) at −0.30 eV. Within 1.5 eV of the Fermi level it is lowest (0.20) at +0.55 eV."]}, "run_times": {"this_property": ["Our DFT code, r²SCAN single point with density of states (4 atoms, 10×10×10 k-mesh, 18×18×18 k-mesh for the density of states): 7 s on 4 vCPUs (AMD EPYC)."]}}